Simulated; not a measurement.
{"formula": "K2Cr2UTe6", "space_group": "C2/m", "property": "electric field gradients and quadrupole couplings", "method": {"name": "r²SCAN+rVV10", "program": "dft", "known_error": "In our tests on 74 crystals, none a known magnet or with a U, 83 quadrupole couplings lay typically 10% from the measured ones, but small ones can be far off, and in four salts with nearly degenerate d orbitals Fe's Mössbauer splittings were mostly 1.6 to 3 times too large."}, "notes": ["The gradients are for atoms at rest. Vzz is the tensor's principal value of largest size. A coupling is the size of eQVzz/h, for the isotope's tabulated quadrupole moment Q (Stone, IAEA, INDC(NDS)-0833, 2021). A site's number counts its element's sites in the structure's order.", "Spin–orbit coupling is left out, which can move the gradients at and beside U and Te. In our tests it moved some heavy elements' by next to nothing, and Bi's in Bi₂Se₃ by over half.", "The gradients are those of the magnetic state, whose order, uneven filling of the orbitals or slight distortion can give a site a gradient or an asymmetry that the structure's symmetry forbids. Where it makes a site's atoms differ, the largest is given. An NQR line leaves out the hyperfine field of that order, which would split it.", "The remaining notes are on the crystal's structure and ground state.", "A partly filled 5f shell has several states in r²SCAN, and a calculation can end in one that is up to 0.1 eV per atom above the lowest, with another gap and another ranking of the magnetic orders.", "The ground state's moments on uranium are the spins alone, without the orbital moments that spin–orbit coupling brings. The real moments on uranium, and their order, may be quite different, or they may vanish.", "The ground state's two gaps alone don't show whether spin–orbit coupling has inverted the bands.", "r²SCAN+rVV10 can choose the wrong magnetic order, or give one to a crystal that really has none."], "caution": "The crystal's structure or ground state is in some doubt; see the notes after the results.", "values": {"sites": {"K": {"Vzz_1e21_V_per_m2": -1.59, "asymmetry": 0.26, "Vzz_axis": "at 40° to its shortest bond (to Te)", "isotope": "39K", "quadrupole_coupling_size_MHz": 2.32, "highest_NQR_line_MHz": 1.17}, "Cr": {"Vzz_1e21_V_per_m2": -0.64, "asymmetry": 0.21, "isotope": "53Cr", "quadrupole_coupling_size_MHz": 2.31, "highest_NQR_line_MHz": 1.16}, "U": {"Vzz_1e21_V_per_m2": null}, "Te1": {"Vzz_1e21_V_per_m2": -15.8, "asymmetry": 0.38}, "Te2": {"Vzz_1e21_V_per_m2": -20.7, "asymmetry": 0.4}}}, "structure": {"cell": {"a": 7.033, "b": 12.513, "c": 8.585, "beta": 104.83}, "sites": [["K", "4g", 0, 0.1568, 0], ["Cr", "4h", 0, 0.3337, 0.5], ["U", "2c", 0, 0, 0.5], ["Te", "4i", 0.3046, 0, 0.3044], ["Te", "8j", 0.2391, 0.1809, 0.6938]], "relaxed_in": "r²SCAN+rVV10", "starting_structure": "a calculated one from the Alexandria database"}, "ground_state": {"method": "r²SCAN+rVV10", "program": "dft", "energy_above_hull_meV_per_atom": 32, "magnetic_order": "ferromagnetic", "kind_of_order_is_decided_in_this_method": false}, "notes_on_the_results": {"notes": ["In 10²¹ V/m², Vzz comes out as −9.52 (asymmetry 0.32) at U. That isn't given as a value, since the f shell may be partly filled, and this calculation can't be relied on for which of its orbitals are filled.", "The remaining notes are on the crystal's structure and ground state.", "The magnetic order is undecided, since the lowest states are too close to rank with confidence.", "Calculated moments can open a gap as narrow as this crystal's in one that is really a metal, as r²SCAN's do in TaSe₂, though a real gap may also be wider."]}, "run_times": {"this_property": ["r²SCAN+rVV10 single point with electric field gradients, 3 runs (11 atoms, 144 k-points, spin-polarised): 1.8 min each on 16 vCPUs (Intel Xeon), summing to 5.4 min."]}}